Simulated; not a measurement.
{"formula": "AgCdAlTe3", "space_group": "Cm", "property": "surface energy and band edges", "of": {"face": "(2 0 -1)", "terminations": ["Te, with Ag at 0.34 Å beneath it as cut", "Cd, with Te at 0.62 Å beneath it as cut"]}, "method": {"name": "r²SCAN+rVV10 on a slab", "program": "dft"}, "notes": ["The cut breaks 6.1 Cd–Te (2.81 Å) and 3.0 Ag–Te (2.79 Å) bonds per nm², for the two new faces together.", "The slab's two sides differ, so its energy and stress are their means, and any pair of numbers is in the order of the terminations.", "The slab is bare and stoichiometric. A learned potential (PET-OMat) chose its cut.", "The values leave out spin–orbit coupling.", "The remaining notes are on the crystal's structure and ground state.", "r²SCAN+rVV10 puts Cu's and Ag's filled d levels too high, so such a compound's gap is typically 0.6 to 1.1 eV too narrow, and can close."], "caution": "Some of these results are doubtful; see the notes after them.", "values": {"mean_surface_energy_J_per_m2": null, "ionisation_energy_eV": null, "electron_affinity_eV": null}, "structure": {"cell": {"a": 14.828, "b": 4.427, "c": 6.434, "beta": 115.74}, "sites": [["Ag", "2a", 0, 0, 0], ["Cd", "2a", 0.3283, 0, 0.3257], ["Al", "2a", 0.6595, 0, 0.6421], ["Te", "2a", 0.1602, 0, 0.8833], ["Te", "2a", 0.5014, 0, 0.2558], ["Te", "2a", 0.8242, 0, 0.5899]], "relaxed_in": "r²SCAN+rVV10", "starting_structure": "a calculated one, made by putting other elements into a structure from the Materials Project or the Crystallography Open Database and relaxing it with the learned potential PET-OMat", "slab": {"atoms": 48, "thickness_A": 23.2, "surface_cell": {"a": 7.74, "b": 8.85, "gamma": 106.6}}}, "ground_state": {"method": "r²SCAN+rVV10", "program": "dft", "energy_above_hull_meV_per_atom": 20, "magnetic_order": "none"}, "notes_on_the_results": {"notes": ["As cut, the slab has an electric field inside, from a polar cut or from charge that passes between its sides, and it wasn't relaxed. Another termination of this face needn't have one. Such a field tilts a slab's levels, and makes its energy depend on its thickness. So its figures are unreliable, and none is given as a value."], "on_the_method": {"known_error": "None applies, since it gives no value."}}, "run_times": {"this_property": ["The learned potential PET-OMat, first guess at the structure, which DFT may not use (6 atoms): 8 s on 4 vCPUs (AMD EPYC).", "The learned potential PET-OMat, screening and relaxations of candidate slabs, 5 runs (at most 128 atoms): from 44 s (1 face) to 3.7 min (15 faces) on 16 vCPUs (AMD EPYC), summing to 7.7 min.", "r²SCAN+rVV10 relaxation in a fixed cell (30 atoms, 8 k-points, cell with vacuum, 6 steps): 86 s on 4 vCPUs (AMD EPYC 9R45).", "r²SCAN+rVV10 single point, 2 runs: 17 s (6 atoms, 240 k-points) and 3.5 min (30 atoms, 15 k-points, cell with vacuum) on 4 vCPUs.", "r²SCAN+rVV10 single point (6 atoms, 1,170 k-points): 4 s on one H100 GPU.", "r²SCAN+rVV10 relaxation in a fixed cell (48 atoms, 8 k-points, cell with vacuum, 7 steps): 84 s on 16 vCPUs (AMD EPYC).", "r²SCAN+rVV10 single point, 24 runs: from 9 s (12 atoms, 96 k-points) to 4.7 min (72 atoms, 35 k-points, cell with vacuum) on 16 vCPUs (AMD EPYC), summing to 31 min.", "r²SCAN+rVV10 single point, 3 runs (6 atoms): from 20 s (168 k-points) to 29 s (210 k-points) on 4 vCPUs (AMD EPYC), summing to 75 s.", "r²SCAN+rVV10 single point with band energies (48 atoms, 15 k-points, bands at 17 k-points, cell with vacuum): 2.2 min on 16 vCPUs (AMD EPYC).", "r²SCAN+rVV10 single point with band energies, 2 runs (6 atoms, bands at 1 k-point): 9 s (72 k-points) and 14 s (135 k-points) on 4 vCPUs (AMD EPYC).", "HSE06 single point with band energies (6 atoms, 72 k-points, bands at 2 k-points): 17 s on 16 vCPUs (AMD EPYC).", "HSE06 single point (6 atoms, 72 k-points): 35 s on 16 vCPUs (AMD EPYC).", "HSE06 single point (30 atoms, 6 k-points, cell with vacuum): 1.7 min on 16 vCPUs (AMD EPYC).", "Together these used 12 vCPU-hours and 4 s of an H100.", "These runs were for 8 cuts of its faces together."]}}